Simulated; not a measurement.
{"formula": "WOF4", "space_group": "I4", "property": "point defect", "of": {"defect": "Ta on W's site"}, "method": {"name": "HSE06 supercell at one k-point, with the atoms held where r²SCAN+rVV10 left them after a search in PBEsol, and corrected for its size", "program": "VASP 6.6.1, with our DFT code for the band gap and the permittivities, and pydefect 0.10.1 for the correction"}, "notes": ["Charges from +1 to −1 were calculated, in a supercell of 60 atoms whose images lie 9.8 Å apart. There, at one mean-value k-point, away from Γ, VASP relaxed ten defect structures with PBEsol, and then, with r²SCAN+rVV10, the best at each charge that the defect held. A relaxation stops, often at its first step in the second functional, once it is predicted to gain under 4 meV more in the first or 8 meV in the second, and that gain is counted. One that runs out of steps may have up to 50 meV left. The size correction (after Kumagai and Oba) uses a static permittivity of 4.0 to 5.6 by axis.", "Each charge's spin was chosen at a k-point that splits degenerate levels, and in PBEsol unless another came close there, so a higher one may be the true one. Only the nearest neighbours are listed, so longer bonds may be left out.", "In such a compound of W, HSE06's gap may be too wide as well as too narrow, and the levels' depths err with it.", "Spin–orbit coupling is left out, though it is strong in the 5d shell of Ta, so any level or spin that involves that shell is less sure.", "The remaining notes are on the crystal's structure and ground state.", "In a wide-gap oxide of Ti, V, Nb, Ta, Mo or W, the gap in r²SCAN+rVV10 is typically 0 to 15% below the measured edge of absorption, by our tests.", "With spin–orbit coupling a gap in r²SCAN+rVV10 is usually too narrow, so it needn't be nearer the real one than the gap without."], "caution": "Some of these results are doubtful; see the notes after them.", "structure": {"cell": {"a": 6.317, "c": 3.955}, "sites": [["W", "2a", 0, 0, 0], ["O", "2a", 0, 0, 0.4346], ["F", "8c", 0.0857, 0.2746, 0.9186]], "relaxed_in": "r²SCAN+rVV10", "starting_structure": "a calculated one from the Materials Project"}, "values": {"host_band_gap_eV": 6.28, "stable_charges": null, "transition_levels": [{"charges": "+1/0", "above_valence_band_eV": null, "below_conduction_band_eV": null}, {"charges": "0/-1", "above_valence_band_eV": 2.62, "below_conduction_band_eV": 3.66}]}, "ground_state": {"method": "r²SCAN+rVV10", "program": "our DFT code", "energy_above_hull_meV_per_atom": 0, "magnetic_order": "none"}, "notes_on_the_results": {"notes": ["VASP then ran HSE06 on three of the defect's structures and on the perfect cell, with the atoms held. Those are the states that were stable in r²SCAN or might become so, with any other spin that lay lowest in PBEsol but that neither of the two could hold, and the hybrid hasn't tested any other charge. The valence-band top is the perfect cell's highest level, moved by r²SCAN's step from its k-point to the true top, and the gap of 6.3 eV is HSE06's by our DFT code. These values leave out spin–orbit coupling, which narrows the ground state's gap by 0.13 eV.", "The study in r²SCAN has these doubts. At a charge of +1, but for the move of the valence-band top to HSE06's, holes are bound hardly more deeply than in the perfect crystal, if at all, and may lie on the host. So that charge isn't counted. Whether a charge more positive than 0 is stable isn't known, since that turns on an energy that this method can't give. The hybrid ran only on its structures, so a level beside a charge of +1 isn't settled here either.", "As the Fermi level rises through the gap, the defect's charge seems to go from +1 to 0, then −1. (+1/0) isn't settled, and came out 1.30 eV above the valence-band top and 4.98 eV below the conduction-band bottom. (0/−1) lies 2.62 eV above the valence-band top and 3.66 eV below the conduction-band bottom.", "Counting from the valence-band top, the study from r²SCAN+rVV10's energies, in the same gap, has (+1/0) at 1.30 eV; (0/−1) at 2.60 eV. Not all of that study's levels are settled.", "At a charge of −1, it has 1 O at 1.83 Å and 4 F at 1.90 Å, where W had 1 O at 1.72 Å and 4 F at 1.85 Å. At a charge of 0, with one unpaired electron and 80% of the atoms' spin on one O, it has 4 F at 1.88 Å and 2 O at 1.99 to 2.10 Å, where W had 2 O at 1.72 to 2.24 Å and 4 F at 1.85 Å. At a charge of +1, with two unpaired electrons and 86% of the atoms' spin on one O, it has 4 F at 1.88 Å and 2 O at 1.90 to 2.24 Å, where W had 1 O at 1.72 Å and 4 F at 1.85 Å, and lies 0.6 Å off the site.", "At a charge of −1, HSE06 leaves a force of 0.7 eV/Å, net of any in the perfect cell, on an atom, so that state might gain up to some tenths of an eV by relaxing.", "At a charge of −1 at least one starting structure didn't settle, or rearranged the whole cell, and is left out. Where Ta has a partly filled d or f shell, its levels are less sure, since its structures and spins come from semilocal functionals, and a hybrid too can misplace such a shell."], "on_the_method": {"known_error": "Only two deep acceptors' levels were checked, which were 0.06 and 0.13 eV deeper than measured."}}, "run_times": {"this_property": ["Our DFT code, r²SCAN single point, 2 runs (6 atoms): 5 s (108 k-points) and 9 s (500 k-points) on 4 vCPUs (AMD EPYC).", "Our DFT code, r²SCAN single point with band energies, 3 runs (6 atoms, 108 k-points): from 6 s (bands at 59 k-points) to 10 s (bands at 113 k-points) on 4 vCPUs (AMD EPYC), summing to 22 s.", "Our DFT code, HSE06 single point with band energies (6 atoms, 81 k-points, bands at 5 k-points): 18 s on 16 vCPUs (AMD EPYC).", "Our DFT code, r²SCAN single point with band energies (6 atoms, 360 k-points, bands at 4 k-points): 7 s on 4 vCPUs (AMD EPYC).", "Our DFT code, r²SCAN DFPT Γ-point phonons, permittivity and Born charges with their ground state (6 atoms, 108 k-points, further k-points of its own for the field's response): 46 s on 4 vCPUs (Intel Xeon Platinum 8223CL).", "pydefect, finite-size charge corrections, 10 runs: 2 to 4 s each on 4 vCPUs, summing to 22 s.", "Its runs, timed or not, include those on the perfect crystal, and the semilocal search for the defect's structures."]}}